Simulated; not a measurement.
{"formula": "SrGaIrO6", "space_group": "P312", "property": "relaxed structure and formation energy", "method": {"name": "r²SCAN", "program": "Our DFT code, and our DFT code for spin–orbit coupling, in r²SCAN's locally collinear form", "known_error": "On oxides and halides in our tests, it missed measured formation enthalpies by 0.07 eV per atom and volumes by 1% on average. Its competing phases and elements may have used any of our builds. Put on one zero, their energies agreed within 0.13 meV per atom in nine of ten, but about one magnetic run in fifty ended in another state."}, "notes": ["A learned potential took the relaxation's first steps, and DFT finished it. No distortion of lower symmetry was looked for, except any that an order of spins or orbitals brings, so the crystal may be unstable against one.", "The hull is built from a list of measured and predicted phases of these elements, in the same method. Most of those were relaxed by a learned potential and then loosely by DFT, which in a few left the potential's cell as it was.", "In our tests the cohesive energies of 22 transition metals missed by 0.4 eV per atom on average, and a compound carries its elements' errors in proportion.", "The states at the Fermi level are averaged over about 0.1 eV.", "Our list of phases has no other structure of this formula, so none was compared.", "Without a U, r²SCAN can turn an insulating oxide or halide with moments into a metal.", "The magnetic orders were compared without spin–orbit coupling, which is strong on Ir, and can change which is lowest.", "r²SCAN can give a metal moments that are too large, or that the real one lacks, and can choose the wrong order."], "caution": "Some of these results are doubtful; see the notes after them.", "values": {"formation_energy_eV_per_atom": -1.597, "energy_above_hull_meV_per_atom": 76, "cohesive_energy_eV_per_atom": 4.8, "band_gap_eV": 0.0, "states_at_fermi_level_per_eV_per_atom": 0.4, "unenhanced_sommerfeld_coefficient_mJ_per_K2_per_mol_of_atoms": 0.94, "density_g_per_cm3": 6.02, "volume_Å3_per_atom": 13.65, "magnetic_order": "antiferromagnetic", "kind_of_order_is_decided_in_this_method": false, "net_moment_μB_per_formula_unit": 0.0, "formation_energy_with_spin_orbit_eV_per_atom": -1.611, "band_gap_with_spin_orbit_eV": 0.0, "states_at_fermi_level_with_spin_orbit_per_eV_per_atom": 0.27, "dimensions_of_bonding": 3, "is_polar": false, "nearest_neighbours_Å": {"Ir–O": 1.9, "Ga–O": 1.97, "Sr–O": 2.53}, "neighbours": {"Sr": "6 O at 2.53 Å [SrO₆ octahedron, angles 84 to 98°]", "Ga": "6 O at 1.97 Å [GaO₆ octahedron, angles 78 to 97°]", "Ir": "6 O at 1.90 Å [IrO₆ octahedron, angles 82 to 97°]", "O": "1 Ir at 1.90 Å, 1 Ga at 1.97 Å (Ir–O–Ga 100°) and 1 Sr at 2.53 Å"}, "shortest_distances_of_other_pairs_Å": {"Ga–Ir": 2.97}, "lowest_mixture_of_other_formulas": [{"formula": "Sr4Ir6O19", "space_group": "I23", "share_of_atoms": 0.376, "formation_energy_eV_per_atom": -1.56, "structure_is_from": "Alexandria"}, {"formula": "SrGa12O19", "space_group": "P6_3mc", "share_of_atoms": 0.296, "formation_energy_eV_per_atom": -2.172, "structure_is_from": "the Materials Project"}, {"formula": "Sr3Ir2O9", "space_group": "Cm", "share_of_atoms": 0.233, "formation_energy_eV_per_atom": -1.89, "structure_is_from": "our own calculations"}, {"formula": "O2", "space_group": "C2/m", "share_of_atoms": 0.094, "formation_energy_eV_per_atom": -0.028, "structure_is_from": "the Materials Project"}], "energy_above_that_mixture_meV_per_atom": 76}, "structure": {"cell": {"a": 5.145, "c": 5.359}, "sites": [["Sr", "1a", 0, 0, 0], ["Ga", "1d", "1/3", "2/3", 0.5], ["Ir", "1f", "2/3", "1/3", 0.5], ["O", "6l", 0.3834, 0.0111, 0.699]], "relaxed_in": "r²SCAN", "before_relaxation": {"source": "a calculated one from the Alexandria database", "space_group": "P312", "cell": {"a": 5.222, "c": 5.394}, "sites": [["Sr", "1a", 0, 0, 0], ["Ga", "1d", "1/3", "2/3", 0.5], ["Ir", "1f", "2/3", "1/3", 0.5], ["O", "6l", 0.382, 0.0114, 0.6997]]}}, "notes_on_the_results": {"notes": ["The values with spin–orbit coupling rest on a further run, with no atom moved and the spins started along c. All the others leave it out. In our tests on six compounds, our DFT code and VASP differed by 0.01 eV per atom on average in the coupling's effect on the formation energy. The states vary steeply with energy near the Fermi level, so their average can be far from the density at that level itself.", "Through its 6 O, Sr shares corners with 6 Ga and 6 Ir. Through its 6 O, Ga shares edges with 3 Ir, and corners with 6 Sr. Through its 6 O, Ir shares edges with 3 Ga, and corners with 6 Sr.", "The formation energy is relative to fcc Sr (ferromagnetic in r²SCAN, unlike the real metal; the moments lower that metal by about 8 meV per Sr atom), α-Ga, fcc Ir and O₂ molecules.", "The magnetic order is undecided, since the states that were compared may fill their orbitals differently.", "In its magnetic order, a distortion strains the crystal by up to 0.7% and shifts atoms by up to 0.02 Å, which is averaged out in the structure that is given.", "The spins' common axis was held where it started, and another may be lower in energy.", "With spin–orbit coupling, Ir's spin density can point many ways within each atom, and r²SCAN has no unique form for that. The run with it takes the locally collinear form, which follows the spin's direction at each point. The gap and Ir's spin can depend strongly on that choice, and on the code. The projected form, which is our DFT code's default and takes only the spin along one axis, tends to give narrower gaps, and the multicollinear form wider ones. None is known to be the most accurate. We haven't tested this form's energies or densities of states against another code."]}, "run_times": {"relaxation_and_ground_state": ["The learned potential PET-MAD, first guess at the structure, which DFT may not use (9 atoms): 17 s on 4 vCPUs (AMD EPYC).", "Our DFT code, r²SCAN single point, 9 runs: from 9 s (9 atoms, 6×6×6 k-mesh, light settings) to 20 s (18 atoms, 108 k-points, spin-polarised, light settings) on 4 vCPUs (AMD EPYC), summing to 2.2 min.", "Our DFT code, r²SCAN single point, 8 runs (spin-polarised): from 9 s (18 atoms, 96 k-points, light settings) to 38 s (18 atoms, 360 k-points) on 16 vCPUs, summing to 2.5 min.", "Our DFT code, r²SCAN relaxation, 4 runs (spin-polarised): from 14 s (9 atoms, 448 k-points, 6 steps) to 46 s (9 atoms, 300 k-points, 10 steps) on 16 vCPUs (AMD EPYC), summing to 2.0 min.", "Our DFT code, r²SCAN single point with band energies (18 atoms, 360 k-points, bands at 287 k-points, spin-polarised): 91 s on 16 vCPUs (Intel Xeon).", "Our DFT code, r²SCAN single point (18 atoms, 90 k-points, with the density of states on a finer mesh, spin-polarised): 2.1 min on 4 vCPUs (Intel Xeon).", "Our DFT code, r²SCAN+SOC single point (18 atoms, 90 k-points, with the density of states on a finer mesh): 29 min on 4 vCPUs (Intel Xeon).", "Together these used 3.9 vCPU-hours."]}}